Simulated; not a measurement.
{"formula": "Cu2In2TeS3", "space_group": "C2", "property": "piezoelectric response", "method": {"name": "r²SCAN, from the Berry phases and stresses of strained cells, the Born charges and the vibrations at Γ, at 0 K", "program": "dft", "known_error": "In our tests of r²SCAN on three crystals like wurtzite, d₃₃ was 2 to 20% from the measured one, and a soft crystal's coefficients, or those whose electrons' and atoms' parts largely cancel, can be much further off."}, "notes": ["The coefficients are the independent ones of one domain, in Voigt's notation, with x along a and y in the plane of a and b. e is for a held strain, and d for a free crystal.", "The remaining notes are on the crystal's structure and ground state.", "The ground state's two gaps alone don't show whether spin–orbit coupling has inverted the bands.", "r²SCAN puts Cu's and Ag's filled d levels too high, so such a compound's gap is typically 0.6 to 1.1 eV too narrow, and can close."], "caution": "Some of these results are doubtful; see the notes after them.", "values": {"largest_longitudinal_e_C_per_m2": 0.22, "largest_longitudinal_d_pC_per_N": 2.9, "largest_shear_d_pC_per_N": 5.9, "size_of_hydrostatic_d_pC_per_N": 0.6, "largest_longitudinal_g_mV_m_per_N": 24.9, "largest_thickness_coupling_k2_percent": 0.4, "largest_shear_thickness_coupling_k2_percent": 0.8, "largest_clamped_film_e31f_C_per_m2": 0.21, "largest_harvesting_figure_GPa": 0.3, "e_C_per_m2": {"e14": -0.16, "e16": 0.14, "e21": 0.15, "e22": 0.03, "e23": -0.09, "e25": -0.1, "e34": -0.09, "e36": -0.06}, "d_pC_per_N": {"d14": -4.5, "d16": 4.0, "d21": 1.7, "d22": 0.2, "d23": -1.3, "d25": -3.0, "d34": -2.5, "d36": -1.6}, "elastic_constants_GPa": {"C11": 99.5, "C12": 55.5, "C13": 41.7, "C22": 87.6, "C23": 56.1, "C33": 99.5, "C44": 35.1, "C55": 22.9, "C66": 35.6, "C15": -9.7, "C25": 0.7, "C35": 11.4, "C46": 0.4}}, "structure": {"cell": {"a": 12.778, "b": 5.715, "c": 5.678, "beta": 116.22}, "sites": [["Cu", "4c", 0.1382, 0, 0.415], ["In", "4c", 0.1297, 0.4597, 0.8648], ["Te", "2a", 0, 0.7695, 0], ["S", "2b", 0, 0.1974, 0.5], ["S", "4c", 0.2498, 0.7282, 0.7255]], "relaxed_in": "r²SCAN", "starting_structure": "a calculated one from the Open Quantum Materials Database"}, "ground_state": {"method": "r²SCAN", "program": "dft", "energy_above_hull_meV_per_atom": 29, "magnetic_order": "none"}, "notes_on_the_results": {"notes": ["The longitudinal e is largest in size along (x, y, z) = (−0.75, 0.60, 0.29), at +0.22 C/m². Of that, −0.67 comes from the electrons with the atoms held, and +0.89 from the atoms' shifts.", "A plate's most nearly longitudinal thickness vibration has a coupling k² of up to 0.4%, with the plate's normal along (x, y, z) = (−0.74, 0.60, 0.30). Along it, the static permittivity with the cell held is 13.2, and the stiffness against stretching is 113 GPa. A shear thickness vibration's k² is up to 0.8%, with the normal along (x, y, z) = (−0.92, 0.00, 0.38). Its motion is along (x, y, z) = (0.00, 1.00, 0.00), with an e of 0.18 C/m² in size and a stiffness at zero field of 35.3 GPa. The static permittivity along that normal is 13.2.", "In a film that its substrate holds in the plane, the transverse coefficient e₃₁,f, which is the charge on its faces for a stretch in the plane, is up to 0.21 C/m² in size, with the film's normal along (x, y, z) = (0.92, 0.00, 0.39). With that normal, e₃₁,f is −0.21 C/m² for a stretch along (x, y, z) = (−0.28, 0.71, 0.65), against +0.21 for one across that. Of the −0.21, +0.65 comes from the electrons with the atoms held, and −0.86 from the atoms' shifts. The harvesting figure e₃₁,f²/ε is up to 0.3 GPa, with the normal along (x, y, z) = (0.92, 0.00, 0.39), where the film's relative permittivity is 13.7.", "In size, the largest longitudinal d is 2.9 pC/N, along (x, y, z) = (−0.75, 0.58, 0.30). The largest voltage coefficient g of a plate with electrodes on its faces, which is d over the free crystal's permittivity, both along its normal, is 24.9 mV m/N, along (x, y, z) = (−0.75, 0.59, 0.31). The largest shear coefficient of any cut is 5.9 pC/N in size, with the field along (x, y, z) = (0.92, 0.00, 0.39), and the shear in the plane normal to the field. The hydrostatic coefficient, which is the polarisation that an equal pressure on all sides gives, is 0.6 pC/N in size. For a field along the polar axis, in whichever sense gives the larger result, the least of the three principal strain coefficients is −2.0 pC/N.", "The electrons' and the atoms' parts largely cancel, so e and the figures that follow from it are rough.", "Spin–orbit coupling may invert the bands, and these values, which leave it out, could then be far off."]}, "run_times": {"this_property": ["r²SCAN DFPT Γ-point phonons, permittivity and Born charges with their ground state (8 atoms, 200 k-points, 9×9×9 k-mesh for the density and further k-points of its own for the field's response): 3.7 min on 16 vCPUs (AMD EPYC).", "r²SCAN single point with Berry-phase polarisation, 9 runs (8 atoms, 8×8×8 k-mesh): 32 s to 1.9 min each on 16 vCPUs, summing to 8.4 min.", "Together these used 3.2 vCPU-hours."]}}